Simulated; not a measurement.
{"material": "amorphous Si₆₀H₂₁N₁₉ at 2.312 g/cm³", "family": "covalent amorphous films", "design": {"base": "Si", "second": "H", "second_percent": 21, "third": "N", "third_percent": 19, "fourth": null, "fourth_percent": 0, "packing": 96}, "nominal_atomic_percent": {"H": 21.0, "N": 19.0, "Si": 60.0}, "method": "One cell of this glass, which learned potentials quenched from the melt and DFT then relaxed. One cell's values scatter about the glass's. Springs hindered gas molecules from forming while it was hot, and where there is Si they also hinder any O from bonding to C or H. The density is an input. So fast a quench leaves far more dangling bonds than a real film has, and the composition may really crystallise or unmix. VASP then calculated the cells in r²SCAN+rVV10 at one k-point, without spin. A learned potential proposes how the ions follow a strain or a field, and directions in which it slides are pinned. That can leave one cell's modulus a fifth too high. The moduli are Voigt's averages, an upper bound. Neighbours are counted within 0.4 Å of the sum of their covalent radii but not across four-membered rings, and their means are over the atoms other than hydrogen. The mean bond length averages each kind of bond's median, and leaves out bonds to hydrogen. The formation energy is from the elements' crystals and molecules, with no correction. The electrons' responses are plain r²SCAN's. The spectrum is of independent electrons on a finer mesh, with the empty bands raised by HSE06's shift. The index is at 633 nm, from ε∞ in a finite field, with that spectrum's dispersion.", "check_against_measurements": {"summary": "Against measurements on deposited films, at their measured densities, this method's mean error, and its root-mean-square error in a change, were: Young's modulus 15% high and 31% (9 cases, and 4 with no value); index 31% high and 76% (10 cases, and 7 with no value); dielectric constant κ 4% low and 23% (13 cases, and 1 with no value). Over amorphous materials of all sorts, they were 1% high and 2% for 50 bond lengths, and 1% high and 13% for 53 coordination numbers. The index did no better than predicting no change. No formation energy or thermal conductivity was compared.", "properties": {"Young's modulus": {"bar": "missed, with an error in a change of 31%, against a bar of 22% and 143% for predicting no change", "least_change_taken_as_resolved": "37%"}, "dielectric constant κ": {"bar": "missed, with an error in a change of 23%, against a bar of 15% and 40% for predicting no change", "least_change_taken_as_resolved": "27%"}, "mean bond length": {"bar": "missed, with an error in a change of 2.7% among films, against a bar of 2% and 22% for predicting no change", "least_change_taken_as_resolved": "4%"}, "mean coordination number": {"bar": "missed, with an error in a change of 13% (15% among films), against a bar of 10% and 69% for predicting no change", "least_change_taken_as_resolved": "17%"}}, "failed": {"refractive index": "an error in a change of 76%, against a bar of 3.5% and 18% for predicting no change"}}, "atoms_in_the_cell": {"H": 25, "N": 21, "Si": 69}, "density_g_per_cm3": 2.312, "youngs_modulus_gpa": 104.869, "mean_coordination": 3.733, "mean_bond_length_angstrom": 2.113, "formation_energy_ev_per_atom": -0.161, "pressure_gpa": 1.27, "bulk_modulus_gpa": 74.408, "shear_modulus_gpa": 41.447, "failures": [], "structure_from_the_learned_potential": {"cubic_cell_side_angstrom": 11.747, "positions_angstrom": {"H": [[8.094, 8.63, 9.196], [7.972, 11.34, 9.179], [6.816, 1.003, 4.106], [9.907, 10.696, 8.805], [0.864, 5.383, 5.493], [9.124, 1.738, 2.159], [1.485, 0.086, 9.687], [10.486, 8.69, 2.731], [0.839, 9.726, 5.475], [11.552, 0.372, 8.653], [9.776, 9.385, 0.861], [5.599, 1.969, 5.985], [9.154, 11.046, 2.316], [8.187, 6.286, 0.393], [9.162, 0.594, 11.615], [7.352, 10.615, 11.281], [4.136, 1.585, 9.218], [6.232, 9.3, 8.494], [7.278, 1.278, 11.156], [10.437, 10.177, 4.209], [4.988, 11.501, 5.333], [0.272, 9.692, 1.077], [0.214, 10.213, 9.743], [11.381, 0.016, 0.586], [0.536, 2.689, 3.764]], "N": [[7.847, 9.874, 4.184], [1.692, 0.009, 1.996], [6.073, 0.009, 7.689], [11.213, 2.185, 6.129], [8.395, 10.147, 6.873], [6.393, 8.214, 6.064], [8.796, 1.118, 7.23], [1.276, 0.467, 4.875], [7.105, 1.912, 3.767], [2.119, 3.107, 5.737], [6.294, 3.865, 7.609], [9.393, 3.602, 3.85], [3.888, 10.137, 7.678], [6.406, 8.249, 11.123], [3.454, 1.032, 7.101], [9.416, 0.701, 4.491], [10.955, 11.213, 6.509], [2.719, 9.812, 0.117], [2.289, 11.287, 9.397], [4.914, 10.573, 10.247], [3.35, 0.777, 11.532]], "Si": [[9.204, 4.602, 5.325], [5.395, 10.395, 1.964], [11.539, 8.81, 9.92], [2.112, 4.709, 5.014], [9.073, 6.537, 7.558], [5.023, 7.253, 10.739], [1.99, 5.981, 8.495], [1.048, 8.221, 4.841], [8.788, 2.017, 3.565], [3.48, 6.649, 1.804], [1.941, 5.024, 2.673], [5.783, 2.802, 3.089], [3.523, 8.5, 7.27], [11.321, 6.524, 0.129], [10.978, 3.183, 0.577], [1.641, 10.118, 1.443], [9.912, 4.329, 2.329], [4.569, 8.337, 3.108], [4.789, 7.927, 5.418], [2.654, 11.346, 7.737], [6.774, 6.94, 7.227], [10.04, 10.087, 7.459], [0.847, 2.133, 5.094], [2.875, 2.686, 7.29], [9.248, 2.427, 8.345], [7.976, 5.38, 1.551], [7.781, 11.552, 7.732], [7.867, 9.011, 5.68], [9.069, 6.965, 4.959], [9.231, 10.881, 3.78], [0.865, 11.13, 6.164], [7.033, 4.75, 6.255], [7.076, 9.053, 2.837], [4.588, 5.313, 0.223], [7.966, 7.81, 10.432], [3.313, 11.0, 10.76], [6.044, 9.94, 11.446], [0.05, 4.721, 8.599], [4.593, 4.446, 7.639], [1.359, 7.166, 10.456], [5.814, 4.885, 4.258], [4.18, 2.018, 10.623], [7.297, 3.617, 9.033], [11.232, 1.559, 9.481], [8.448, 5.591, 9.645], [11.586, 5.916, 2.366], [1.427, 2.987, 9.177], [10.468, 4.78, 10.578], [10.888, 7.644, 3.694], [4.337, 0.937, 2.862], [4.707, 6.692, 8.487], [1.605, 3.34, 1.024], [1.341, 7.682, 7.069], [4.139, 5.64, 5.615], [2.897, 3.921, 10.906], [2.354, 11.631, 3.639], [9.937, 8.378, 11.532], [7.251, 6.659, 3.352], [10.068, 0.882, 6.071], [6.442, 2.483, 10.927], [3.049, 8.087, 11.694], [10.578, 1.019, 11.615], [2.68, 1.255, 1.294], [6.269, 3.867, 1.017], [5.324, 10.444, 8.566], [2.51, 9.303, 3.433], [5.043, 0.704, 6.471], [10.59, 3.671, 6.905], [10.896, 8.03, 7.839]]}}, "structure_relaxed_by_dft": {"cubic_cell_side_angstrom": 11.747, "positions_angstrom": {"H": [[8.076, 8.671, 9.201], [7.942, 11.372, 9.187], [6.815, 1.046, 4.22], [9.865, 10.766, 8.827], [0.863, 5.431, 5.451], [9.183, 1.642, 2.122], [1.423, 0.006, 9.676], [10.656, 8.766, 2.752], [0.774, 9.734, 5.441], [11.535, 0.408, 8.652], [9.679, 9.271, 0.968], [5.553, 1.984, 5.918], [9.307, 10.931, 2.361], [8.288, 6.285, 0.376], [9.188, 0.521, 11.653], [7.323, 10.672, 11.318], [4.125, 1.557, 9.211], [6.26, 9.337, 8.486], [7.293, 1.243, 11.05], [10.355, 10.069, 4.424], [4.936, 11.489, 5.342], [0.251, 9.648, 1.035], [0.163, 10.282, 9.927], [11.448, 11.744, 0.565], [0.567, 2.676, 3.712]], "N": [[7.806, 9.861, 4.183], [1.711, 11.722, 2.008], [6.056, 0.059, 7.679], [11.21, 2.208, 6.098], [8.391, 10.185, 6.869], [6.404, 8.196, 6.04], [8.801, 1.146, 7.231], [1.27, 0.467, 4.884], [7.131, 1.852, 3.693], [2.122, 3.133, 5.717], [6.314, 3.845, 7.523], [9.399, 3.546, 3.805], [3.903, 10.161, 7.653], [6.394, 8.28, 11.153], [3.43, 1.063, 7.125], [9.425, 0.66, 4.498], [10.97, 11.247, 6.558], [2.73, 9.802, 0.148], [2.259, 11.253, 9.387], [4.893, 10.572, 10.239], [3.322, 0.769, 11.517]], "Si": [[9.23, 4.611, 5.257], [5.33, 10.44, 1.947], [11.518, 8.862, 10.021], [2.118, 4.742, 4.993], [9.206, 6.438, 7.574], [5.035, 7.259, 10.729], [1.949, 5.931, 8.495], [1.034, 8.142, 4.931], [8.819, 1.953, 3.519], [3.498, 6.617, 1.77], [1.951, 5.013, 2.661], [5.842, 2.807, 3.04], [3.53, 8.515, 7.273], [11.314, 6.501, 0.115], [10.977, 3.16, 0.572], [1.608, 10.083, 1.455], [9.933, 4.313, 2.321], [4.488, 8.334, 3.085], [4.786, 7.929, 5.421], [2.656, 11.349, 7.734], [6.856, 6.9, 7.186], [10.027, 10.124, 7.497], [0.845, 2.149, 5.072], [2.865, 2.743, 7.291], [9.264, 2.47, 8.336], [8.016, 5.361, 1.501], [7.765, 11.596, 7.733], [7.892, 8.995, 5.704], [9.064, 6.978, 4.944], [9.242, 10.824, 3.835], [0.86, 11.124, 6.163], [7.063, 4.747, 6.172], [6.957, 9.066, 2.904], [4.622, 5.292, 0.175], [7.937, 7.823, 10.418], [3.287, 10.987, 10.755], [6.024, 9.964, 11.442], [11.706, 4.776, 8.601], [4.624, 4.476, 7.641], [1.343, 7.172, 10.443], [5.817, 4.898, 4.195], [4.172, 2.003, 10.612], [7.297, 3.648, 8.98], [11.22, 1.589, 9.488], [8.418, 5.614, 9.662], [11.596, 5.91, 2.363], [1.374, 3.048, 9.152], [10.419, 4.745, 10.601], [10.896, 7.648, 3.693], [4.314, 0.98, 2.861], [4.815, 6.723, 8.468], [1.599, 3.34, 1.018], [1.337, 7.73, 7.176], [4.161, 5.635, 5.584], [2.884, 3.914, 10.889], [2.365, 11.631, 3.66], [9.887, 8.336, 11.578], [7.292, 6.641, 3.304], [10.073, 0.9, 6.074], [6.449, 2.451, 10.843], [3.048, 8.067, 11.674], [10.597, 0.986, 11.619], [2.656, 1.252, 1.279], [6.322, 3.831, 0.941], [5.333, 10.472, 8.555], [2.442, 9.288, 3.495], [5.009, 0.726, 6.462], [10.586, 3.714, 6.874], [10.891, 8.084, 7.934]]}}, "run_times": ["melt and quenches on learned NEPs in LAMMPS, and an anneal on PET-MAD-S 1.6, 6 runs (115 atoms): 2,818 to 2,961 s each on 4 vCPUs (Intel Xeon).", "r²SCAN+rVV10 relaxation in VASP, 6 runs (115 atoms): 483 to 1,259 s each on 16 vCPUs (AMD EPYC, Intel Xeon).", "r²SCAN response to a field in VASP, 4 runs (115 atoms): 987 to 3,382 s each on 16 vCPUs (AMD EPYC, Intel Xeon).", "r²SCAN+rVV10 force constants in VASP, with no result: 710 s on 16 vCPUs (AMD EPYC).", "r²SCAN+rVV10 elastic constants in VASP, 6 runs (115 atoms): 956 to 1,716 s each on 16 vCPUs (AMD EPYC).", "HSE06 levels in VASP, 4 runs (115 atoms): 85 to 176 s each on 16 vCPUs (AMD EPYC, Intel Xeon).", "r²SCAN optical spectrum in VASP, 4 runs (115 atoms): 357 to 639 s each on 16 vCPUs (AMD EPYC, Intel Xeon).", "r²SCAN+rVV10 force constants in VASP, 3 runs (115 atoms): 488 to 1,039 s each on 16 vCPUs (AMD EPYC, Intel Xeon)."]}